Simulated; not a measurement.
{"formula": "SrTiO3", "space_group": "R-3", "property": "phonon spectrum", "method": {"name": "harmonic phonons by finite displacements in r²SCAN", "program": "Our DFT code for the forces and phonopy 4.13 for the interpolation, with our own scripts for the force constants and sums", "known_error": "In our tests of r²SCAN, 11 of 136 crystals with a measured structure had an imaginary mode, and in 7 crystals whose lowest mode was at 20i to 73i cm⁻¹, VASP's lay within 9 cm⁻¹ of it."}, "notes": ["The force constants are from frozen waves at 4 distinct wavevectors, on a superlattice that is at least 10 Å across.", "The LO–TO splitting is from Born charges and ε∞ found by perturbation theory in our DFT code with r²SCAN.", "The optical frequencies at Γ are without the shift of the longitudinal modes.", "The zone's boundary is listed only where a wave doubles the cell.", "The dispersion's lines are in the reciprocal axes of the conventional cell, and run from Γ up to the wave that doubles the primitive cell. A point with * is interpolated, which is least sure for the lowest branches, and can make a real mode imaginary. At ζ = 0 the longitudinal modes have their shift for that direction.", "A negative frequency is an imaginary one.", "Wavevectors q are in the reciprocal axes of the conventional cell.", "The remaining notes are on the crystal's structure and ground state.", "In a wide-gap oxide of Ti, V, Nb, Ta, Mo or W, the gap in r²SCAN is typically 0 to 15% below the measured edge of absorption, by our tests."], "caution": "Some of these results are doubtful; see the notes after them.", "structure": {"cell": {"a": 5.378, "c": 15.838}, "sites": [["Sr", "6c", 0, 0, 0.131], ["Ti", "6c", 0, 0, 0.3468], ["O", "18f", 0.007, 0.4199, 0.9276]], "relaxed_in": "r²SCAN", "starting_structure": "a calculated one from the Open Quantum Materials Database"}, "values": {"has_imaginary_modes": true, "most_imaginary_frequency_cm-1": -48, "most_imaginary_at": "q = (1/2, 0, 1/2)", "highest_frequency_cm-1": 753, "optical_frequencies_at_gamma_cm-1": [135, 164, 164, 168, 171, 171, 208, 229, 229, 253, 292, 292, 304, 333, 333, 404, 404, 477, 477, 480, 496, 496, 499, 590, 590, 688, 701], "highest_longitudinal_frequency_at_gamma_cm-1": 753, "frequencies_at_zone_boundary_cm-1": {"q = (1/2, 0, 1/2)": [-48, 71, 95, 119, 129, 146, 170, 192, 216, 240, 253, 263, 269, 281, 287, 320, 337, 359, 418, 424, 439, 452, 465, 500, 516, 593, 623, 646, 695, 730], "q = (0, 1/2, 1)": [42, 67, 85, 116, 124, 155, 157, 187, 214, 233, 239, 269, 273, 283, 287, 326, 345, 350, 421, 424, 432, 434, 498, 499, 546, 602, 607, 637, 700, 702], "q = (0, 0, 3/2)": [84, 95, 95, 108, 108, 169, 182, 182, 189, 202, 227, 227, 280, 283, 283, 289, 341, 341, 397, 397, 476, 480, 480, 489, 489, 600, 600, 603, 691, 749]}, "dispersion_cm-1": {"(ζ, 0, 0)": {"ζ = 0": [0, 0, 0, 135, 164, 164, 168, 171, 184, 208, 229, 229, 253, 292, 304, 333, 333, 337, 404, 451, 477, 477, 479, 496, 499, 590, 590, 688, 701, 726], "ζ = 1/2*": [-44, 76, 91, 107, 139, 146, 168, 189, 216, 237, 252, 265, 270, 282, 287, 321, 339, 357, 418, 423, 438, 441, 482, 500, 521, 595, 618, 646, 695, 725], "ζ = 3/4*": [35, 83, 94, 116, 139, 153, 160, 176, 206, 211, 243, 252, 268, 279, 297, 323, 338, 347, 404, 419, 448, 453, 489, 513, 538, 569, 603, 635, 685, 736], "ζ = 3/2": [42, 67, 85, 116, 124, 155, 157, 187, 214, 233, 239, 269, 273, 283, 287, 326, 345, 350, 421, 424, 432, 434, 498, 499, 546, 602, 607, 637, 700, 702]}, "(ζ, ζ, 0)": {"ζ = 0": [0, 0, 0, 135, 164, 164, 168, 171, 184, 208, 229, 229, 253, 292, 304, 333, 333, 337, 404, 451, 477, 477, 479, 496, 499, 590, 590, 688, 701, 726], "ζ = 1/3*": [40, 76, 82, 118, 130, 150, 173, 180, 202, 245, 256, 261, 282, 286, 317, 322, 338, 344, 407, 429, 436, 447, 460, 480, 551, 602, 623, 642, 701, 703], "ζ = 1/2": [42, 67, 85, 116, 124, 155, 157, 187, 214, 233, 239, 269, 273, 283, 287, 326, 345, 350, 421, 424, 432, 434, 498, 499, 546, 602, 607, 637, 700, 702]}, "(0, 0, ζ)": {"ζ = 0": [0, 0, 0, 135, 164, 164, 171, 171, 208, 224, 229, 229, 253, 292, 292, 318, 333, 333, 404, 404, 477, 477, 479, 496, 496, 590, 590, 600, 688, 753], "ζ = 3/4*": [53, 53, 94, 119, 140, 140, 181, 181, 204, 214, 228, 228, 268, 287, 287, 305, 337, 337, 400, 400, 478, 478, 478, 493, 493, 595, 595, 601, 690, 751], "ζ = 3/2": [84, 95, 95, 108, 108, 169, 182, 182, 189, 202, 227, 227, 280, 283, 283, 289, 341, 341, 397, 397, 476, 480, 480, 489, 489, 600, 600, 603, 691, 749]}}, "density_of_states": {"bin_width_cm-1": 40, "percent_of_modes": [1, 5, 6, 7, 7, 6, 10, 7, 9, 1, 8, 7, 5, 3, 3, 5, 2, 5, 2], "percent_imaginary": 0.4}, "mean_frequency_cm-1": null, "zero_point_energy_meV_per_atom": null, "vibrational_entropy_J_per_K_mol_atoms": null, "isochoric_heat_capacity_J_per_K_mol_atoms": null}, "measured": ["Measured on SrTiO3 (cubic perovskite, Pm-3m): highest zone-centre phonon 546.1 cm⁻¹ (single crystal, 300 K, FTIR reflectivity).", "Measured on SrTiO3 (cubic perovskite, Pm-3m): highest zone-centre phonon 546 cm⁻¹ (earlier experimental reports).", "Measured on SrTiO3 (cubic perovskite, Pm-3m): highest zone-centre phonon 544 cm⁻¹ (single crystal, 300 K, infrared ellipsometry)."], "ground_state": {"method": "r²SCAN", "program": "our DFT code", "energy_above_hull_meV_per_atom": 126, "magnetic_order": "none"}, "notes_on_the_results": {"notes": ["There are imaginary modes at 1 of the 4 wavevectors that were calculated. The lowest calculated mode is 48i cm⁻¹ at q = (1/2, 0, 1/2). It has 57% of its kinetic energy on Sr and 34% on O, and moves the atoms mostly perpendicular to c. O moves furthest. So the crystal would distort at 0 K, unless zero-point motion prevents it. Heat can make such a structure stable, which harmonic phonons can't show.", "The sums over the modes don't count as values, since they need every mode to be real. With every imaginary mode, which is 0.4% of all, taken as a real one of the same size, the sums over the zone give a mean frequency of 341 cm⁻¹, a zero-point energy of 63.5 meV per atom, and at 298 K an entropy of 20.8 and a heat capacity of 19.4 J/(K·mol of atoms). The lowest gap in the spectrum runs from 362 to 396 cm⁻¹.", "The remaining notes are on the crystal's structure and ground state.", "The crystal lies 126 meV per atom above another structure of this formula, one from the Materials Project in space group I4/mcm."]}, "run_times": {"this_property": ["Our DFT code, r²SCAN single point, 11 runs (10 atoms, 128 k-points): 8 to 21 s each on 4 vCPUs (Intel Xeon), summing to 3.3 min.", "Our DFT code, r²SCAN single point, 37 runs (20 atoms, 64 k-points): 8 to 18 s each on 16 vCPUs, summing to 6.5 min.", "Our DFT code, r²SCAN DFPT permittivity and Born charges with their ground state (10 atoms, 81 k-points, further k-points of its own for the field's response): 9 s on 16 vCPUs (AMD EPYC).", "phonopy, phonon spectrum and thermal properties from given force constants (10 atoms): 5 s on 4 vCPUs (Intel Xeon).", "phonopy, phonon density of states from given force constants (10 atoms): 3 s on 4 vCPUs (Intel Xeon).", "phonopy, phonon dispersion from given force constants (10 atoms): 1 s on 4 vCPUs (Intel Xeon).", "Together these used 2.0 vCPU-hours."]}}